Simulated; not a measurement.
{"formula": "Y3CSe2", "space_group": "Immm", "property": "relaxed structure and formation energy", "method": {"name": "r²SCAN", "program": "dft", "known_error": "On compounds other than oxides and halides in our tests, it missed measured formation enthalpies by 0.06 eV per atom and volumes by 1.6% on average. Its competing phases and elements may have used any of our builds. Put on one zero, their energies agreed within 0.13 meV per atom in nine of ten, but about one magnetic run in fifty ended in another state."}, "notes": ["A learned potential took the relaxation's first steps, and DFT finished it. No distortion of lower symmetry was looked for, except any that an order of spins or orbitals brings, so the crystal may be unstable against one.", "The hull is built from a list of measured and predicted phases of these elements, in the same method. Most of those were relaxed by a learned potential and then loosely by DFT, which in a few left the potential's cell as it was.", "In our tests the cohesive energies of 22 transition metals missed by 0.4 eV per atom on average, and a compound carries its elements' errors in proportion.", "The states at the Fermi level are averaged over about 0.1 eV.", "A label such as Y1 counts that element's sites, in the structure's order.", "The formation energy is relative to hcp Y (ferromagnetic in r²SCAN, unlike the real metal; the moments lower that metal by about 40 meV per Y atom), graphite and trigonal Se."], "values": {"formation_energy_eV_per_atom": -1.602, "energy_above_hull_meV_per_atom": 47, "cohesive_energy_eV_per_atom": 5.77, "band_gap_eV": 0.0, "states_at_fermi_level_per_eV_per_atom": 0.28, "unenhanced_sommerfeld_coefficient_mJ_per_K2_per_mol_of_atoms": 0.66, "density_g_per_cm3": 5.62, "volume_Å3_per_atom": 21.51, "magnetic_order": "none", "dimensions_of_bonding": 3, "is_polar": false, "nearest_neighbours_Å": {"Y–C": 2.51, "Y–Se": 2.83}, "neighbours": {"Y1": "2 C at 2.78 Å and 4 Se at 2.86 Å [YC₂Se₄ octahedron, angles 83 to 97°]", "Y2": "2 C at 2.51 Å (98° apart), 4 Se (2 at 2.83 and 2 at 3.00 Å) and 1 Y at 3.28 Å [YC₂Se₄ octahedron, angles 78 to 98°]", "C": "6 Y (4 at 2.51 and 2 at 2.78 Å)", "Se": "6 Y (2 at 2.83, 2 at 2.86 and 2 at 3.00 Å)"}, "lowest_mixture_of_other_formulas": [{"formula": "Y2CSe", "space_group": "R-3m", "share_of_atoms": 0.5, "formation_energy_eV_per_atom": -1.41, "structure_is_from": "Alexandria"}, {"formula": "Y6CSe5", "space_group": "C2/m", "share_of_atoms": 0.5, "formation_energy_eV_per_atom": -1.849, "structure_is_by_analogy": true}], "energy_above_that_mixture_meV_per_atom": 27}, "structure": {"cell": {"a": 3.799, "b": 5.564, "c": 12.211}, "sites": [["Y", "2a", 0, 0, 0], ["Y", "4i", 0, 0, 0.3656], ["C", "2d", 0.5, 0, 0.5], ["Se", "4j", 0.5, 0, 0.175]], "relaxed_in": "r²SCAN", "before_relaxation": {"source": "a calculated one from the Alexandria database", "space_group": "Immm", "cell": {"a": 3.805, "b": 5.58, "c": 12.274}, "sites": [["Y", "2a", 0, 0, 0], ["Y", "4i", 0, 0, 0.3664], ["C", "2d", 0.5, 0, 0.5], ["Se", "4j", 0.5, 0, 0.1756]]}}, "notes_on_the_results": {"notes": ["Through its 2 C and 4 Se, each Y shares edges with 12 Y, and corners with 6 Y (Y–C/Se–Y 160 to 180°).", "The crystal lies 47 meV per atom above another structure of this formula, one built by analogy with a form of Nd₃CSe₂, in space group Fddd. That structure has a formation energy of −1.649 eV per atom and 21.4 Å³ per atom, and is listed with 24 atoms in its primitive cell. On its own mesh of k-points, that structure's gap is zero in r²SCAN.", "The relaxed crystal is itself among the listed phases, one from Alexandria.", "No lower state came from starting with parallel or opposed spins."]}, "run_times": {"relaxation_and_ground_state": ["The learned potential PET-MAD, first guess at the structure, which DFT may not use (6 atoms): 11 s on 4 vCPUs (AMD EPYC).", "r²SCAN single point, 10 runs (6 atoms): from 7 s (480 k-points, light settings) to 17 s (800 k-points) on 4 vCPUs (AMD EPYC), summing to 1.8 min.", "r²SCAN single point, 4 runs (12 atoms, spin-polarised, light settings): from 11 s (160 k-points) to 13 s (240 k-points) on 16 vCPUs (AMD EPYC), summing to 48 s.", "r²SCAN relaxation (6 atoms, 320 k-points, 5 steps): 20 s on 4 vCPUs (AMD EPYC).", "r²SCAN relaxation (6 atoms, 800 k-points, 4 steps): 12 s on 16 vCPUs (AMD EPYC).", "r²SCAN single point with band energies (6 atoms, 432 k-points, bands at 307 k-points): 10 s on 16 vCPUs (AMD EPYC).", "Together these used 28 vCPU-minutes."]}}